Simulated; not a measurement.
{"formula": "CrPd9Zn2", "space_group": "P4/mmm", "property": "electric field gradients and quadrupole couplings", "method": {"name": "r²SCAN", "program": "our DFT code", "known_error": "In our tests on 74 crystals, none a known magnet or with a U, 83 quadrupole couplings lay typically 10% from the measured ones, but small ones can be far off, and in four salts with nearly degenerate d orbitals Fe's Mössbauer splittings were mostly 1.6 to 3 times too large."}, "notes": ["The gradients are for atoms at rest. Vzz is the tensor's principal value of largest size. A coupling is the size of eQVzz/h, for the isotope's tabulated quadrupole moment Q (Stone, IAEA, INDC(NDS)-0833, 2021). A site's number counts its element's sites in the structure's order.", "At Pd1, Pd2, Pd3 and Pd4, a coarser mesh of k-points may change the gradient by up to a quarter, or by 0.04 × 10²¹ V/m² where it is small.", "The gradients are those of the magnetic state, whose order, uneven filling of the orbitals or slight distortion can give a site a gradient or an asymmetry that the structure's symmetry forbids. Where it makes a site's atoms differ, the largest is given. An NQR line leaves out the hyperfine field of that order, which would split it.", "The remaining notes are on the crystal's structure and ground state.", "r²SCAN puts the magnetic metals Cr, Fe and Co too low in energy beside many of their compounds, so one that has been made can seem unstable, most of all where that element is among its competing phases.", "r²SCAN can give a metal moments that are too large, or that the real one lacks, and can choose the wrong order."], "caution": "Some of these results are doubtful; see the notes after them.", "values": {"sites": {"Cr": {"Vzz_1e21_V_per_m2": null}, "Pd1": {"Vzz_1e21_V_per_m2": -4.08, "asymmetry": 0.0, "isotope": "105Pd", "quadrupole_coupling_size_MHz": 65.1, "highest_NQR_line_MHz": 19.5}, "Pd2": {"Vzz_1e21_V_per_m2": -0.62, "asymmetry": 0.97, "isotope": "105Pd", "quadrupole_coupling_size_MHz": 9.95, "highest_NQR_line_MHz": 2.64}, "Pd3": {"Vzz_1e21_V_per_m2": -1.67, "asymmetry": 0.0, "isotope": "105Pd", "quadrupole_coupling_size_MHz": 26.6, "highest_NQR_line_MHz": 7.97}, "Pd4": {"Vzz_1e21_V_per_m2": -2.71, "asymmetry": 0.14, "isotope": "105Pd", "quadrupole_coupling_size_MHz": 43.3, "highest_NQR_line_MHz": 12.9}, "Zn": {"Vzz_1e21_V_per_m2": 0.04}}}, "structure": {"cell": {"a": 3.874, "c": 11.666}, "sites": [["Cr", "1a", 0, 0, 0], ["Pd", "1c", 0.5, 0.5, 0], ["Pd", "2e", 0, 0.5, 0.5], ["Pd", "2h", 0.5, 0.5, 0.3328], ["Pd", "4i", 0, 0.5, 0.1674], ["Zn", "2g", 0, 0, 0.3361]], "relaxed_in": "r²SCAN", "starting_structure": "a calculated one from the Alexandria database"}, "ground_state": {"method": "r²SCAN", "program": "our DFT code", "energy_above_hull_meV_per_atom": 25, "magnetic_order": "antiferromagnetic"}, "notes_on_the_results": {"notes": ["In 10²¹ V/m², Vzz comes out as +0.87 (asymmetry 0.00) at Cr. That isn't given as a value, since it changes much with the k-points.", "The gradient at Pd1, Pd2, Pd3 and Pd4 is what is left of large parts that cancel. In our repeats of gradients over 0.3 × 10²¹ V/m² that passed our other checks, our DFT code's and VASP's sizes differed by over a quarter at 3 of 36 sites of Pd and 12 of 55 of Pt.", "At Zn the asymmetry comes out as 0.00, with Vzz along c, and 67Zn's coupling and highest NQR line as 0.104 and 0.031 MHz. Only Vzz is given as a value, and it shows only that the gradient is near zero, since in a metal so small a one may be mostly the k-mesh's noise.", "Where the asymmetry is near 1, Vzz's sign and axis say little."]}, "run_times": {"this_property": ["Our DFT code, r²SCAN single point with electric field gradients, 2 runs (24 atoms, spin-polarised): 37 s (243 k-points) and 54 s (576 k-points) on 16 vCPUs (AMD EPYC)."]}}